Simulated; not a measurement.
{"formula": "Zr2V4Al3N3", "space_group": "C2/c", "property": "relaxed structure and formation energy", "method": {"name": "r²SCAN", "program": "dft", "known_error": "On magnetic metals in our tests, it missed measured formation enthalpies by 0.08 eV per atom and volumes by 2% on average. Its competing phases and elements may have used any of our builds. Put on one zero, their energies agreed within 0.13 meV per atom in nine of ten, but about one magnetic run in fifty ended in another state."}, "notes": ["A learned potential took the relaxation's first steps, and DFT finished it. No distortion of lower symmetry was looked for, except any that an order of spins or orbitals brings, so the crystal may be unstable against one.", "In our tests the cohesive energies of 22 transition metals missed by 0.4 eV per atom on average, and a compound carries its elements' errors in proportion.", "The states at the Fermi level are averaged over about 0.1 eV.", "A label such as V1 counts that element's sites, in the structure's order.", "The formation energy is relative to ω-Zr (lower in r²SCAN than its usual form), bcc V, fcc Al and N₂ molecules.", "Our list of phases has no other structure of this formula, so none was compared."], "caution": "Some of these results are doubtful; see the notes after them.", "structure": {"cell": {"a": 9.046, "b": 5.237, "c": 13.372, "beta": 103.05}, "sites": [["Zr", "8f", 0.0431, 0.0815, 0.8853], ["V", "8f", 0.1082, 0.4141, 0.0741], ["V", "8f", 0.2266, 0.4181, 0.4259], ["Al", "4e", 0, 0.4299, 0.25], ["Al", "8f", 0.2435, 0.1602, 0.2499], ["N", "4c", 0.25, 0.25, 0], ["N", "8f", 0.0819, 0.2457, 0.4999]], "relaxed_in": "r²SCAN", "before_relaxation": {"source": "a calculated one from the Open Quantum Materials Database", "space_group": "C2/c", "cell": {"a": 9.051, "b": 5.243, "c": 13.387, "beta": 103.2}, "sites": [["Zr", "8f", 0.0428, 0.0814, 0.8849], ["V", "8f", 0.1085, 0.414, 0.0739], ["V", "8f", 0.2263, 0.4182, 0.426], ["Al", "4e", 0, 0.428, 0.25], ["Al", "8f", 0.2443, 0.1608, 0.2498], ["N", "4c", 0.25, 0.25, 0], ["N", "8f", 0.0823, 0.2467, 0.4999]]}}, "values": {"formation_energy_eV_per_atom": -1.076, "energy_above_hull_meV_per_atom": 4, "cohesive_energy_eV_per_atom": 5.68, "band_gap_eV": 0.0, "states_at_fermi_level_per_eV_per_atom": 0.51, "unenhanced_sommerfeld_coefficient_mJ_per_K2_per_mol_of_atoms": 1.2, "density_g_per_cm3": 5.48, "volume_Å3_per_atom": 12.86, "magnetic_order": "antiferromagnetic", "kind_of_order_is_decided_in_this_method": true, "net_moment_μB_per_formula_unit": 0.0, "dimensions_of_bonding": 3, "is_polar": false, "nearest_neighbours_Å": {"V–N": 1.98, "Zr–N": 2.27, "Al–Al": 2.61}, "neighbours": {"Zr": "3 N (2 at 2.27 and 1 at 2.31 Å), 8 V at 3.01 to 3.08 Å, 6 Al at 3.08 to 3.23 Å and 2 Zr at 3.44 and 3.53 Å", "V1 and V2": "3 N at 1.98 to 2.03 Å, 5 V (2 at 2.61 and 3 at 3.00 to 3.03 Å), 3 Al at 2.74 to 2.75 Å and 4 Zr at 3.01 to 3.08 Å", "Al1 and Al2": "4 Al at 2.61 to 2.62 Å, 4 V at 2.74 to 2.75 Å and 4 Zr at 3.08 to 3.23 Å", "N1 and N2": "4 V at 1.98 to 2.03 Å and 2 Zr at 2.27 to 2.31 Å [NV₄Zr₂ octahedron, angles 80 to 98°]"}, "lowest_mixture_of_other_formulas": [{"formula": "VAl", "space_group": "P2_1/m", "share_of_atoms": 0.444, "formation_energy_eV_per_atom": -0.351, "structure_is_from": "OQMD"}, {"formula": "ZrN", "space_group": "P6_3/mmc", "share_of_atoms": 0.333, "formation_energy_eV_per_atom": -1.953, "structure_is_from": "our own calculations"}, {"formula": "V2N", "space_group": "P-31m", "share_of_atoms": 0.167, "formation_energy_eV_per_atom": -1.094, "structure_is_from": "the Materials Project"}, {"formula": "AlN", "space_group": "P6_3mc", "share_of_atoms": 0.056, "formation_energy_eV_per_atom": -1.631, "structure_is_from": "the Materials Project"}], "energy_above_that_mixture_meV_per_atom": 4}, "notes_on_the_results": {"notes": ["The hull is built from a list of measured and predicted phases of these elements, in the same method. Most of those were relaxed by a learned potential and then loosely by DFT, which in a few left the potential's cell as it was. Where a further search of such a phase's structure and magnetic order ended lower and lowers the hull, that result counts.", "Through its 3 N, Zr shares edges with 1 Zr and 2 V, and corners with 1 Zr (Zr–N–Zr 180°) and 8 V. Through its 3 N, each V shares edges with 1 Zr and 2 V, and corners with 4 Zr and 5 V (V–N–V 98 to 180°). That count leaves out Al.", "The ZrN in the mixture lies 16 meV per atom below a measured form, which is in space group Fm-3m (COD 1538058).", "Only some starts reach its moments, and DFT often gives such a metal moments that the real one lacks, so this one's may not be real."]}, "run_times": {"relaxation_and_ground_state": ["The learned potential PET-OMat, first guess at the structure, which DFT may not use (24 atoms): 27 s on 4 vCPUs (AMD EPYC).", "r²SCAN single point, 64 runs: from 8 s (24 atoms, 120 k-points, light settings) to 2.5 min (48 atoms, 60 k-points, spin-polarised, light settings) on 16 vCPUs, summing to 52 min.", "r²SCAN relaxation, 3 runs (24 atoms, spin-polarised, 5 steps): from 43 s (147 k-points) to 61 s (144 k-points) on 16 vCPUs (AMD EPYC), summing to 2.7 min.", "r²SCAN single point with band energies (24 atoms, 297 k-points, bands at 203 k-points, spin-polarised): 2.5 min on 16 vCPUs (AMD EPYC).", "Together these used 15 vCPU-hours."]}}